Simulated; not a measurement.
{"formula": "CaAl9ZrO15(BO3)", "space_group": "P6_3/m", "property": "electronic permittivity and Born charges", "method": {"name": "HSE06 perturbation theory, with the ions held, on the structure from r²SCAN", "program": "dft", "known_error": "In our tests of HSE06 on 19 crystals without moments, the electronic permittivity was typically 2% from the measured one, and at worst 35% too low."}, "notes": ["The indices and the reflectance, at normal incidence, hold well below the gap and above the vibrations, and the polarisability is by Clausius and Mossotti's relation. A single permittivity is a mean over directions, and the single index and the reflectance follow from the mean electronic permittivity. The principal indices are listed lowest first, and the birefringence is their spread.", "Tensors have x along a and y in the plane of a and b, and a Born tensor is that of the atom at its site's listed position, with a row for each direction of the field. An element's sites are numbered in the structure's order.", "The structure's stability wasn't tested in HSE06.", "The remaining notes are on the crystal's structure and ground state.", "The gap in r²SCAN is typically 20 to 30% too narrow, by our tests."], "structure": {"cell": {"a": 8.723, "c": 8.463}, "sites": [["Ca", "2b", 0, 0, 0], ["Al", "6h", 0.005, 0.3371, 0.25], ["Al", "12i", 0.0182, 0.3614, 0.5782], ["Zr", "2c", "1/3", "2/3", 0.25], ["B", "2d", "2/3", "1/3", 0.25], ["O", "6h", 0.1098, 0.781, 0.25], ["O", "6h", 0.5525, 0.3987, 0.25], ["O", "12i", 0.1071, 0.8071, 0.5821], ["O", "12i", 0.118, 0.5229, 0.0927]], "relaxed_in": "r²SCAN", "starting_structure": "a calculated one from the Materials Project"}, "values": {"electronic_permittivity": 3.18, "refractive_index": 1.78, "principal_refractive_indices": [1.76, 1.795, 1.795], "birefringence": 0.035, "reflectance_below_the_gap": 0.079, "electronic_polarisability_Å3_per_formula_unit": 28.0, "electronic_permittivity_tensor": [[3.22, 0, 0], [0, 3.22, 0], [0, 0, 3.1]], "born_charges_e": [{"site": "Ca", "mean": 2.57, "tensor": [[2.89, 0.04, 0], [-0.04, 2.89, 0], [0, 0, 1.92]]}, {"site": "Al1", "mean": 2.87, "tensor": [[3.0, 0.16, 0], [0.24, 2.77, 0], [0, 0, 2.82]]}, {"site": "Al2", "mean": 3.03, "tensor": [[3.06, 0.12, -0.18], [0.04, 2.83, 0.02], [-0.21, -0.02, 3.21]]}, {"site": "Zr", "mean": 4.79, "tensor": [[4.95, -0.05, 0], [0.05, 4.95, 0], [0, 0, 4.48]]}, {"site": "B", "mean": 2.28, "tensor": [[2.94, -0.03, 0], [0.03, 2.94, 0], [0, 0, 0.95]]}, {"site": "O1", "mean": -2.0, "tensor": [[-2.05, -0.25, 0], [-0.22, -2.06, 0], [0, 0, -1.9]]}, {"site": "O2", "mean": -1.93, "tensor": [[-2.59, 0.34, 0], [0.36, -1.82, 0], [0, 0, -1.39]]}, {"site": "O3", "mean": -2.0, "tensor": [[-1.84, -0.33, -0.08], [-0.29, -2.18, 0.07], [0, 0.11, -1.98]]}, {"site": "O4", "mean": -2.11, "tensor": [[-2.06, -0.23, -0.48], [-0.27, -2.03, -0.39], [-0.55, -0.44, -2.22]]}]}, "measured": ["Measured: refractive index 1.816 (painite, at 589 nm, in the basal plane).", "Measured: refractive index 1.816 (painite, at 589 nm, greatest principal value).", "Measured: size of the birefringence 0.029 (painite, single crystal, at 589 nm)."], "ground_state": {"method": "r²SCAN", "program": "dft", "energy_above_hull_meV_per_atom": 0, "magnetic_order": "none"}, "notes_on_the_results": {"notes": ["The remaining notes are on the crystal's structure and ground state.", "The crystal's relaxation began in space group P6_3 with 60 atoms in the primitive cell, and ended within 0.03 Å of the higher symmetry of space group P6_3/m."]}, "run_times": {"this_property": ["HSE06 single point (60 atoms, 2×2×2 k-mesh): 29 s on 16 vCPUs (Intel Xeon).", "HSE06 DFPT permittivity and Born charges with their ground state (60 atoms, 2×2×2 k-mesh, further k-points of its own for the field's response): 96 s on 32 vCPUs (Intel Xeon).", "Together these used 59 vCPU-minutes."]}}